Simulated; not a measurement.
{"formula": "Cu3MgNi4O12", "space_group": "Im-3", "property": "magnetic ground state among collinear orders", "method": {"name": "r²SCAN+U (U = 3 eV on Cu and 2.4 eV on Ni)", "program": "dft", "known_error": "On oxides and halides with a U in our tests, it told rightly whether a magnet has a net moment or is an antiferromagnet in 158 of 184, missed measured ordered moments by 0.3 μB on average, and gave an order to 10 of 11 that really have none. Its competing phases and elements may have used any of our builds. Put on one zero, their energies agreed within 0.13 meV per atom in nine of ten, but about one magnetic run in fifty ended in another state."}, "notes": ["The moments are spins alone, and a site's is that within a sphere whose radius is about 0.4 of its atom's shortest bond.", "The polarisation is averaged over about 0.1 eV."], "caution": "Some of these results are doubtful; see the notes after them.", "structure": {"cell": {"a": 7.116}, "sites": [["Cu", "6b", 0, 0.5, 0.5], ["Mg", "2a", 0, 0, 0], ["Ni", "8c", 0.25, 0.25, 0.25], ["O", "24g", 0, 0.1721, 0.3054]], "relaxed_in": "r²SCAN+U (U = 3 eV on Cu and 2.4 eV on Ni)", "starting_structure": "a calculated one from the Alexandria database"}, "values": {"magnetic_order": "ferromagnetic", "kind_of_order_is_decided_in_this_method": true, "net_moment_μB_per_formula_unit": 3.0, "magnetisation_T": 0.19, "site_moments_μB": {"Cu": 0.1, "Ni": 0.98, "O": -0.11}, "spin_polarisation_at_fermi_level_percent": 100, "whole_band_gap_of_the_insulating_spin_eV": 1.22, "list_of_orders": [{"order": "parallel spins", "energy_meV_per_magnetic_atom": 0}, {"order": "spins opposed in 1/6 of the Ni–Ni pairs at 3.56 Å and 1/3 at 5.03 Å", "energy_meV_per_magnetic_atom": 44}, {"order": "spins opposed in 1/3 of the Ni–Ni pairs at 3.56 Å and half at 5.03 Å", "energy_meV_per_magnetic_atom": 92}, {"order": "spins opposed in 1/3 of the Ni–Ni pairs at 3.56 Å and 2/3 at 5.03 Å", "energy_meV_per_magnetic_atom": 99}, {"order": "spins opposed in all of the Ni–Ni pairs at 3.56 Å and none at 5.03 Å (0.7 μB on Ni)", "energy_meV_per_magnetic_atom": 308}]}, "ground_state": {"method": "r²SCAN+U", "program": "dft", "energy_above_hull_meV_per_atom": 128}, "notes_on_the_results": {"notes": ["By their coarse meshes of k-points, the list's energies can be several meV off.", "This is the lowest state found from 12 collinear starts. The list's distances and energies, per Ni, are from rougher runs with fewer k-points, on the structure relaxed from parallel spins. With the two compared states relaxed and with the full k-points, the best other state lies 44 meV per Ni higher. The list leaves out further states, from +206 up.", "The electrons with a U may settle in several states, and this is the lowest that a search found in this cell.", "It is a half-metal, with its gap in the minority spin.", "The crystal comes out as a metal with its U, which suits insulators: a U favours moments, and an order of charges or orbitals that would open a gap can be missed."]}}